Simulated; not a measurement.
{"material": "amorphous Nd₀.₆Si₀.₄O₁.₇ on 4H-SiC", "family": "amorphous insulators on GaN and silicon carbide", "design": {"channel": "4H-SiC", "host": "Nd", "guest": "Si", "share": 0.4, "nitrogen": 0}, "what": "one periodic stack of amorphous Nd₀.₆Si₀.₄O₁.₇ and 4H-SiC(0001), with two interfaces", "formula": "Nd22C120H24O75Si135", "method": "Quenched from the melt with the learned potential PET-MAD, and partly relaxed in r²SCAN (our DFT code) with the channel's inner planes held. The barriers use this stack's line-up, HSE06 edges for the channel, and dielectric-dependent PBE0 edges for the vibrating glass. The channel is two mirrored halves, whose backs are capped with hydrogen and face each other across a gap.", "check_against_measurements": {"summary": "Barriers for holes were compared with 18 photoemission values from three groups, mostly of simple oxides on GaN. A change of insulator within one group's values was 0.63 eV off, against 1.03 eV for predicting no change, but among the metal oxides alone it was hardly better than predicting no change. Barriers for electrons failed the same check (1.6 eV off, no better than no change), and oxynitrides, the interface's own dipole and the other properties are unchecked.", "properties": {"barrier for holes": {"bar": "missed, with an error in a change of 0.63 eV, where 0.5 was allowed and predicting no change gives 1.03", "least_change_taken_as_resolved": "0.65 eV"}}, "failed": {"barrier for electrons": "an error in a change of 1.63 eV, against a bar of 0.50 and 1.60 for predicting no change"}}, "known_limit": "Against 12 measured cases on GaN and SiC, ten of this method's conduction edges were within about 0.8 eV, as often high as low. MgO's was about 3 eV too low, and that of an oxide of Al and Ti 1.5 eV too high. So a change in the barrier for electrons between insulators was no better than predicting none. Where our DFT code holds a lanthanide's 4f shell in the core, it uses pslibrary's PAW files with an added f projector. That projector was set by agreement with VASP, so a repeat in VASP isn't wholly independent.", "caveats": ["The learned potential treated Nd as La. DFT has Nd with its 4f shell in the core, so the edges leave out any 4f levels.", "By our own rule, a cell is partly crystallised if its cations' strongest Bragg peak is over half a perfect crystal's. Glassy ones have 0.15 to 0.4 of it, and some lie between.", "The hybrid's gaps of these glasses can miss those of real films by about 2 eV either way. Silica's is 9.9 eV against a measured 8.9 (Afanas'ev and Stesmans, 2000), and MgO's barriers on GaN are 2.3 eV for holes and 0.1 for electrons, against a measured 1.2 and 2.8 (Supardan and colleagues, 2019)."], "quench_ps": 13.8, "partly_crystallised": false, "strongest_bragg_peak_of_the_cations": 0.176, "barriers_ev": {"electrons": 1.246, "holes": 2.14}, "r2scan_gap_at_one_k_point_ev": 2.462, "largest_force_left_ev_angstrom": 0.116, "structure_from_learned_potential": {"lattice_angstrom": [[9.228, 5.328, 0.0], [-9.228, 5.328, 0.0], [0.0, 0.0, 46.543]], "sites_fractional": [["Si", 0.0049, 0.5021, 0.59], ["Si", 0.1695, 0.8328, 0.5909], ["Si", 0.004, 0.0037, 0.5888], ["Si", 0.1675, 0.3378, 0.5852], ["Si", 0.3399, 0.6663, 0.587], ["Si", 0.3312, 0.1677, 0.5873], ["Si", 0.5021, 0.5001, 0.5875], ["Si", 0.6683, 0.8307, 0.5871], ["Si", 0.5018, 0.9978, 0.5886], ["Si", 0.66, 0.3211, 0.5917], ["Si", 0.832, 0.6641, 0.5888], ["Si", 0.8365, 0.1671, 0.5904], ["C", 0.17, 0.6682, 0.5756], ["C", 0.3343, 0.0004, 0.5762], ["C", 0.166, 0.1672, 0.5737], ["C", 0.3368, 0.4993, 0.5736], ["C", 0.5043, 0.8352, 0.5745], ["C", 0.5015, 0.3317, 0.5761], ["C", 0.6681, 0.6652, 0.5738], ["C", 0.8359, 0.0001, 0.5761], ["C", 0.6683, 0.1645, 0.5759], ["C", 0.8306, 0.4944, 0.5779], ["C", 0.0013, 0.8333, 0.5771], ["C", 0.999, 0.3344, 0.575], ["Si", 0.1669, 0.667, 0.535], ["Si", 0.3333, 0.9997, 0.535], ["Si", 0.1662, 0.1663, 0.5337], ["Si", 0.3341, 0.5, 0.5337], ["Si", 0.5009, 0.8341, 0.5342], ["Si", 0.5009, 0.333, 0.5348], ["Si", 0.6669, 0.6664, 0.5339], ["Si", 0.8339, 0.0003, 0.5348], ["Si", 0.6672, 0.1667, 0.5351], ["Si", 0.8322, 0.4982, 0.5357], ["Si", 0.0002, 0.8334, 0.5353], ["Si", 0.9991, 0.3336, 0.5345], ["C", 0.1667, 0.5, 0.5213], ["C", 0.3333, 0.8333, 0.5213], ["C", 0.1667, 1.0, 0.5213], ["C", 0.3333, 0.3333, 0.5213], ["C", 0.5, 0.6667, 0.5213], ["C", 0.5, 0.1667, 0.5213], ["C", 0.6667, 0.5, 0.5213], ["C", 0.8333, 0.8333, 0.5213], ["C", 0.6667, 1.0, 0.5213], ["C", 0.8333, 0.3333, 0.5213], ["C", 0.0, 0.6667, 0.5213], ["C", 0.0, 0.1667, 0.5213], ["Si", 0.1667, 0.5, 0.4806], ["Si", 0.3333, 0.8333, 0.4806], ["Si", 0.1667, 1.0, 0.4806], ["Si", 0.3333, 0.3333, 0.4806], ["Si", 0.5, 0.6667, 0.4806], ["Si", 0.5, 0.1667, 0.4806], ["Si", 0.6667, 0.5, 0.4806], ["Si", 0.8333, 0.8333, 0.4806], ["Si", 0.6667, 1.0, 0.4806], ["Si", 0.8333, 0.3333, 0.4806], ["Si", 0.0, 0.6667, 0.4806], ["Si", 0.0, 0.1667, 0.4806], ["C", 0.1667, 0.6667, 0.467], ["C", 0.3333, 0.0, 0.467], ["C", 0.1667, 0.1667, 0.467], ["C", 0.3333, 0.5, 0.467], ["C", 0.5, 0.8333, 0.467], ["C", 0.5, 0.3333, 0.467], ["C", 0.6667, 0.6667, 0.467], ["C", 0.8333, 0.0, 0.467], ["C", 0.6667, 0.1667, 0.467], ["C", 0.8333, 0.5, 0.467], ["C", 0.0, 0.8333, 0.467], ["C", 0.0, 0.3333, 0.467], ["Si", 0.1667, 0.6667, 0.4265], ["Si", 0.3333, 0.0, 0.4265], ["Si", 0.1667, 0.1667, 0.4265], ["Si", 0.3333, 0.5, 0.4265], ["Si", 0.5, 0.8333, 0.4265], ["Si", 0.5, 0.3333, 0.4265], ["Si", 0.6667, 0.6667, 0.4265], ["Si", 0.8333, 0.0, 0.4265], ["Si", 0.6667, 0.1667, 0.4265], ["Si", 0.8333, 0.5, 0.4265], ["Si", 0.0, 0.8333, 0.4265], ["Si", 0.0, 0.3333, 0.4265], ["C", 1.0, 0.5, 0.4131], ["C", 0.1667, 0.8333, 0.4131], ["C", 0.0, 0.0, 0.4131], ["C", 0.1667, 0.3333, 0.4131], ["C", 0.3333, 0.6667, 0.4131], ["C", 0.3333, 0.1667, 0.4131], ["C", 0.5, 0.5, 0.4131], ["C", 0.6667, 0.8333, 0.4131], ["C", 0.5, 1.0, 0.4131], ["C", 0.6667, 0.3333, 0.4131], ["C", 0.8333, 0.6667, 0.4131], ["C", 0.8333, 0.1667, 0.4131], ["Si", 1.0, 0.5, 0.3724], ["Si", 0.1667, 0.8333, 0.3724], ["Si", 0.0, 0.0, 0.3724], ["Si", 0.1667, 0.3333, 0.3724], ["Si", 0.3333, 0.6667, 0.3724], ["Si", 0.3333, 0.1667, 0.3724], ["Si", 0.5, 0.5, 0.3724], ["Si", 0.6667, 0.8333, 0.3724], ["Si", 0.5, 1.0, 0.3724], ["Si", 0.6667, 0.3333, 0.3724], ["Si", 0.8333, 0.6667, 0.3724], ["Si", 0.8333, 0.1667, 0.3724], ["C", 0.1667, 0.6667, 0.3589], ["C", 0.3333, 0.0, 0.3589], ["C", 0.1667, 0.1667, 0.3589], ["C", 0.3333, 0.5, 0.3589], ["C", 0.5, 0.8333, 0.3589], ["C", 0.5, 0.3333, 0.3589], ["C", 0.6667, 0.6667, 0.3589], ["C", 0.8333, 0.0, 0.3589], ["C", 0.6667, 0.1667, 0.3589], ["C", 0.8333, 0.5, 0.3589], ["C", 0.0, 0.8333, 0.3589], ["C", 0.0, 0.3333, 0.3589], ["H", 0.1667, 0.6667, 0.3359], ["H", 0.3333, 0.0, 0.3359], ["H", 0.1667, 0.1667, 0.3359], ["H", 0.3333, 0.5, 0.3359], ["H", 0.5, 0.8333, 0.3359], ["H", 0.5, 0.3333, 0.3359], ["H", 0.6667, 0.6667, 0.3359], ["H", 0.8333, 0.0, 0.3359], ["H", 0.6667, 0.1667, 0.3359], ["H", 0.8333, 0.5, 0.3359], ["H", 0.0, 0.8333, 0.3359], ["H", 0.0, 0.3333, 0.3359], ["Si", 0.9987, 0.5005, 0.9995], ["Si", 0.165, 0.8318, 0.0018], ["Si", 0.9994, 0.0052, 0.9986], ["Si", 0.1679, 0.3398, 0.9992], ["Si", 0.3329, 0.6699, 0.9993], ["Si", 0.3303, 0.1638, 0.0026], ["Si", 0.4991, 0.5009, 0.0], ["Si", 0.6611, 0.8309, 0.0006], ["Si", 0.4966, 0.0003, 0.9998], ["Si", 0.6634, 0.3381, 0.9998], ["Si", 0.8379, 0.6695, 0.9998], ["Si", 0.832, 0.1714, 0.9973], ["C", 0.1649, 0.6662, 0.0139], ["C", 0.3322, 0.9989, 0.015], ["C", 0.1656, 0.17, 0.013], ["C", 0.3348, 0.5037, 0.0131], ["C", 0.4982, 0.8363, 0.0136], ["C", 0.4967, 0.3333, 0.0139], ["C", 0.668, 0.6663, 0.0131], ["C", 0.831, 0.0029, 0.0118], ["C", 0.6651, 0.1695, 0.0114], ["C", 0.8319, 0.5009, 0.0133], ["C", 0.0002, 0.8379, 0.0131], ["C", 0.9981, 0.3329, 0.0127], ["Si", 0.1664, 0.6663, 0.0542], ["Si", 0.3333, 0.9994, 0.0549], ["Si", 0.166, 0.1673, 0.054], ["Si", 0.3335, 0.5007, 0.0539], ["Si", 0.4994, 0.8339, 0.0541], ["Si", 0.4996, 0.3336, 0.0545], ["Si", 0.6669, 0.6664, 0.054], ["Si", 0.8332, 0.0012, 0.0534], ["Si", 0.6669, 0.1671, 0.0535], ["Si", 0.8331, 0.5002, 0.054], ["Si", 0.9998, 0.8342, 0.054], ["Si", 0.9994, 0.3328, 0.0536], ["C", 0.1667, 0.5, 0.0675], ["C", 0.3333, 0.8333, 0.0675], ["C", 0.1667, 1.0, 0.0675], ["C", 0.3333, 0.3333, 0.0675], ["C", 0.5, 0.6667, 0.0675], ["C", 0.5, 0.1667, 0.0675], ["C", 0.6667, 0.5, 0.0675], ["C", 0.8333, 0.8333, 0.0675], ["C", 0.6667, 1.0, 0.0675], ["C", 0.8333, 0.3333, 0.0675], ["C", 0.0, 0.6667, 0.0675], ["C", 0.0, 0.1667, 0.0675], ["Si", 0.1667, 0.5, 0.1082], ["Si", 0.3333, 0.8333, 0.1082], ["Si", 0.1667, 1.0, 0.1082], ["Si", 0.3333, 0.3333, 0.1082], ["Si", 0.5, 0.6667, 0.1082], ["Si", 0.5, 0.1667, 0.1082], ["Si", 0.6667, 0.5, 0.1082], ["Si", 0.8333, 0.8333, 0.1082], ["Si", 0.6667, 1.0, 0.1082], ["Si", 0.8333, 0.3333, 0.1082], ["Si", 0.0, 0.6667, 0.1082], ["Si", 0.0, 0.1667, 0.1082], ["C", 0.1667, 0.6667, 0.1217], ["C", 0.3333, 0.0, 0.1217], ["C", 0.1667, 0.1667, 0.1217], ["C", 0.3333, 0.5, 0.1217], ["C", 0.5, 0.8333, 0.1217], ["C", 0.5, 0.3333, 0.1217], ["C", 0.6667, 0.6667, 0.1217], ["C", 0.8333, 0.0, 0.1217], ["C", 0.6667, 0.1667, 0.1217], ["C", 0.8333, 0.5, 0.1217], ["C", 0.0, 0.8333, 0.1217], ["C", 0.0, 0.3333, 0.1217], ["Si", 0.1667, 0.6667, 0.1623], ["Si", 0.3333, 0.0, 0.1623], ["Si", 0.1667, 0.1667, 0.1623], ["Si", 0.3333, 0.5, 0.1623], ["Si", 0.5, 0.8333, 0.1623], ["Si", 0.5, 0.3333, 0.1623], ["Si", 0.6667, 0.6667, 0.1623], ["Si", 0.8333, 0.0, 0.1623], ["Si", 0.6667, 0.1667, 0.1623], ["Si", 0.8333, 0.5, 0.1623], ["Si", 0.0, 0.8333, 0.1623], ["Si", 0.0, 0.3333, 0.1623], ["C", 1.0, 0.5, 0.1757], ["C", 0.1667, 0.8333, 0.1757], ["C", 0.0, 0.0, 0.1757], ["C", 0.1667, 0.3333, 0.1757], ["C", 0.3333, 0.6667, 0.1757], ["C", 0.3333, 0.1667, 0.1757], ["C", 0.5, 0.5, 0.1757], ["C", 0.6667, 0.8333, 0.1757], ["C", 0.5, 1.0, 0.1757], ["C", 0.6667, 0.3333, 0.1757], ["C", 0.8333, 0.6667, 0.1757], ["C", 0.8333, 0.1667, 0.1757], ["Si", 1.0, 0.5, 0.2164], ["Si", 0.1667, 0.8333, 0.2164], ["Si", 0.0, 0.0, 0.2164], ["Si", 0.1667, 0.3333, 0.2164], ["Si", 0.3333, 0.6667, 0.2164], ["Si", 0.3333, 0.1667, 0.2164], ["Si", 0.5, 0.5, 0.2164], ["Si", 0.6667, 0.8333, 0.2164], ["Si", 0.5, 1.0, 0.2164], ["Si", 0.6667, 0.3333, 0.2164], ["Si", 0.8333, 0.6667, 0.2164], ["Si", 0.8333, 0.1667, 0.2164], ["C", 0.1667, 0.6667, 0.2299], ["C", 0.3333, 0.0, 0.2299], ["C", 0.1667, 0.1667, 0.2299], ["C", 0.3333, 0.5, 0.2299], ["C", 0.5, 0.8333, 0.2299], ["C", 0.5, 0.3333, 0.2299], ["C", 0.6667, 0.6667, 0.2299], ["C", 0.8333, 0.0, 0.2299], ["C", 0.6667, 0.1667, 0.2299], ["C", 0.8333, 0.5, 0.2299], ["C", 0.0, 0.8333, 0.2299], ["C", 0.0, 0.3333, 0.2299], ["H", 0.1667, 0.6667, 0.2529], ["H", 0.3333, 0.0, 0.2529], ["H", 0.1667, 0.1667, 0.2529], ["H", 0.3333, 0.5, 0.2529], ["H", 0.5, 0.8333, 0.2529], ["H", 0.5, 0.3333, 0.2529], ["H", 0.6667, 0.6667, 0.2529], ["H", 0.8333, 0.0, 0.2529], ["H", 0.6667, 0.1667, 0.2529], ["H", 0.8333, 0.5, 0.2529], ["H", 0.0, 0.8333, 0.2529], ["H", 0.0, 0.3333, 0.2529], ["O", 0.1504, 0.4532, 0.6837], ["O", 0.7101, 0.9487, 0.7132], ["Nd", 0.1501, 0.9408, 0.6705], ["Nd", 0.8838, 0.3551, 0.6622], ["O", 0.3083, 0.0632, 0.8571], ["Nd", 0.4993, 0.5112, 0.8807], ["O", 0.3237, 0.1371, 0.9668], ["Si", 0.1287, 0.2963, 0.6925], ["O", 0.1292, 0.8278, 0.7956], ["O", 0.701, 0.5557, 0.9224], ["O", 0.6574, 0.6438, 0.8272], ["Si", 0.6618, 0.6581, 0.6366], ["O", 0.2677, 0.2922, 0.8463], ["O", 0.6318, 0.2793, 0.6277], ["O", 0.0651, 0.1187, 0.8852], ["O", 0.2205, 0.7179, 0.8796], ["O", 0.8092, 0.6618, 0.6243], ["O", 0.5227, 0.5162, 0.6228], ["O", 0.0665, 0.7142, 0.687], ["Nd", 0.0973, 0.8641, 0.8779], ["O", 0.916, 0.889, 0.8437], ["O", 0.7375, 0.0723, 0.9096], ["O", 0.4614, 0.3242, 0.9195], ["O", 0.5035, 0.9168, 0.8697], ["O", 0.8228, 0.1741, 0.9609], ["Nd", 0.1434, 0.6195, 0.7271], ["O", 0.8574, 0.6765, 0.9645], ["Nd", 0.0394, 0.3777, 0.7948], ["Nd", 0.525, 0.1308, 0.8914], ["Si", 0.1751, 0.7122, 0.8076], ["O", 0.2568, 0.871, 0.7434], ["O", 0.2946, 0.9979, 0.9192], ["O", 0.6725, 0.809, 0.6226], ["Nd", 0.7911, 0.907, 0.932], ["O", 0.997, 0.4995, 0.9652], ["O", 0.6955, 0.7666, 0.8787], ["O", 0.1726, 0.8348, 0.6257], ["Nd", 0.7507, 0.3222, 0.7427], ["Nd", 0.8149, 0.6596, 0.7081], ["O", 0.0385, 0.5818, 0.8239], ["O", 0.3558, 0.7521, 0.7007], ["O", 0.0329, 0.0402, 0.6252], ["Si", 0.3696, 0.2189, 0.8416], ["O", 0.3236, 0.8001, 0.8264], ["Nd", 0.4442, 0.642, 0.8025], ["Nd", 0.1669, 0.5567, 0.9311], ["O", 0.7356, 0.3067, 0.9145], ["O", 0.5034, 0.488, 0.9644], ["Nd", 0.7931, 0.034, 0.8603], ["Si", 0.1431, 0.2783, 0.8698], ["Nd", 0.8162, 0.6174, 0.7915], ["Si", 0.8224, 0.2295, 0.9273], ["Si", 0.7799, 0.7351, 0.8524], ["O", 0.9485, 0.9179, 0.6949], ["Si", 0.1316, 0.8769, 0.7614], ["Nd", 0.937, 0.0497, 0.7358], ["Nd", 0.5029, 0.9518, 0.7255], ["O", 0.6712, 0.6842, 0.6701], ["Si", 0.5811, 0.4227, 0.9435], ["O", 0.2468, 0.3966, 0.8943], ["Nd", 0.5966, 0.1496, 0.8073], ["O", 0.0025, 0.0188, 0.9634], ["O", 0.8457, 0.631, 0.8611], ["O", 0.6744, 0.953, 0.8164], ["O", 0.2129, 0.6315, 0.7822], ["O", 0.4056, 0.2138, 0.8081], ["O", 0.5034, 0.9953, 0.6241], ["O", 0.3316, 0.6728, 0.9649], ["O", 0.3113, 0.1803, 0.6226], ["O", 0.0165, 0.5081, 0.6247], ["O", 0.9522, 0.1942, 0.6903], ["Nd", 0.1928, 0.204, 0.932], ["O", 0.5175, 0.1606, 0.7568], ["O", 0.9822, 0.3204, 0.9136], ["O", 0.536, 0.8452, 0.7696], ["O", 0.1709, 0.3352, 0.6207], ["O", 0.4709, 0.0019, 0.9638], ["O", 0.5213, 0.3257, 0.8585], ["O", 0.9794, 0.7369, 0.7499], ["O", 0.7951, 0.8627, 0.7738], ["O", 0.6823, 0.5083, 0.7518], ["O", 0.1875, 0.2709, 0.7225], ["O", 0.9748, 0.6049, 0.9136], ["Si", 0.3185, 0.989, 0.953], ["O", 0.1801, 0.8452, 0.9661], ["Nd", 0.3569, 0.2662, 0.7607], ["Si", 0.5429, 0.1226, 0.6486], ["O", 0.65, 0.3509, 0.9645], ["O", 0.2941, 0.4169, 0.7854], ["O", 0.6623, 0.1284, 0.6712], ["O", 0.7793, 0.1071, 0.7703], ["O", 0.3656, 0.6642, 0.6206], ["Si", 0.3634, 0.7677, 0.8601], ["Nd", 0.2455, 0.6808, 0.6562], ["Nd", 0.7751, 0.9698, 0.6672], ["O", 0.1887, 0.2196, 0.6683], ["O", 0.9388, 0.8185, 0.916], ["O", 0.1744, 0.3497, 0.9641], ["O", 0.0266, 0.3008, 0.8512], ["O", 0.3964, 0.6365, 0.8533], ["O", 0.4028, 0.0781, 0.6681], ["Nd", 0.9006, 0.4415, 0.8711], ["O", 0.841, 0.1656, 0.625], ["O", 0.1396, 0.0316, 0.7596], ["O", 0.7881, 0.375, 0.7933], ["Si", 0.702, 0.9387, 0.7823], ["Si", 0.8783, 0.6583, 0.9303], ["Si", 0.178, 0.2008, 0.6341], ["O", 0.8196, 0.4505, 0.7001], ["O", 0.9974, 0.3916, 0.749], ["O", 0.6436, 0.8139, 0.9662], ["O", 0.7201, 0.2122, 0.8528]]}, "structure_after_r2scan": {"lattice_angstrom": [[9.228, 5.328, 0.0], [-9.228, 5.328, 0.0], [0.0, 0.0, 46.543]], "sites_fractional": [["Si", 0.0036, 0.5001, 0.5909], ["Si", 0.1693, 0.8311, 0.5912], ["Si", 0.0038, 0.0026, 0.5891], ["Si", 0.1672, 0.3374, 0.5858], ["Si", 0.3395, 0.6665, 0.5881], ["Si", 0.3312, 0.1672, 0.5877], ["Si", 0.502, 0.4999, 0.588], ["Si", 0.6681, 0.8307, 0.5877], ["Si", 0.5013, 0.9976, 0.589], ["Si", 0.6602, 0.3205, 0.5923], ["Si", 0.8321, 0.6638, 0.5892], ["Si", 0.8356, 0.1645, 0.591], ["C", 0.1689, 0.6663, 0.5761], ["C", 0.3337, 0.9998, 0.5764], ["C", 0.166, 0.167, 0.574], ["C", 0.3365, 0.4994, 0.5742], ["C", 0.5038, 0.8347, 0.5749], ["C", 0.5014, 0.3314, 0.5765], ["C", 0.668, 0.6652, 0.5741], ["C", 0.8358, 0.9989, 0.5763], ["C", 0.6683, 0.164, 0.5763], ["C", 0.8306, 0.4942, 0.5784], ["C", 0.0016, 0.8327, 0.5773], ["C", 0.9985, 0.3331, 0.5755], ["Si", 0.1668, 0.6665, 0.5354], ["Si", 0.3332, 0.9996, 0.5352], ["Si", 0.1661, 0.1663, 0.534], ["Si", 0.3341, 0.5001, 0.5342], ["Si", 0.5009, 0.834, 0.5346], ["Si", 0.5009, 0.3329, 0.5351], ["Si", 0.6668, 0.6664, 0.5342], ["Si", 0.8339, 0.0001, 0.5351], ["Si", 0.6673, 0.1667, 0.5354], ["Si", 0.8322, 0.4979, 0.5359], ["Si", 0.0003, 0.8332, 0.5354], ["Si", 0.999, 0.3334, 0.5349], ["C", 0.1667, 0.5, 0.5213], ["C", 0.3333, 0.8333, 0.5213], ["C", 0.1667, 1.0, 0.5213], ["C", 0.3333, 0.3333, 0.5213], ["C", 0.5, 0.6667, 0.5213], ["C", 0.5, 0.1667, 0.5213], ["C", 0.6667, 0.5, 0.5213], ["C", 0.8333, 0.8333, 0.5213], ["C", 0.6667, 1.0, 0.5213], ["C", 0.8333, 0.3333, 0.5213], ["C", 0.0, 0.6667, 0.5213], ["C", 0.0, 0.1667, 0.5213], ["Si", 0.1667, 0.5, 0.4806], ["Si", 0.3333, 0.8333, 0.4806], ["Si", 0.1667, 1.0, 0.4806], ["Si", 0.3333, 0.3333, 0.4806], ["Si", 0.5, 0.6667, 0.4806], ["Si", 0.5, 0.1667, 0.4806], ["Si", 0.6667, 0.5, 0.4806], ["Si", 0.8333, 0.8333, 0.4806], ["Si", 0.6667, 1.0, 0.4806], ["Si", 0.8333, 0.3333, 0.4806], ["Si", 0.0, 0.6667, 0.4806], ["Si", 0.0, 0.1667, 0.4806], ["C", 0.1667, 0.6667, 0.467], ["C", 0.3333, 0.0, 0.467], ["C", 0.1667, 0.1667, 0.467], ["C", 0.3333, 0.5, 0.467], ["C", 0.5, 0.8333, 0.467], ["C", 0.5, 0.3333, 0.467], ["C", 0.6667, 0.6667, 0.467], ["C", 0.8333, 0.0, 0.467], ["C", 0.6667, 0.1667, 0.467], ["C", 0.8333, 0.5, 0.467], ["C", 0.0, 0.8333, 0.467], ["C", 0.0, 0.3333, 0.467], ["Si", 0.1667, 0.6667, 0.4265], ["Si", 0.3333, 0.0, 0.4265], ["Si", 0.1667, 0.1667, 0.4265], ["Si", 0.3333, 0.5, 0.4265], ["Si", 0.5, 0.8333, 0.4265], ["Si", 0.5, 0.3333, 0.4265], ["Si", 0.6667, 0.6667, 0.4265], ["Si", 0.8333, 0.0, 0.4265], ["Si", 0.6667, 0.1667, 0.4265], ["Si", 0.8333, 0.5, 0.4265], ["Si", 0.0, 0.8333, 0.4265], ["Si", 0.0, 0.3333, 0.4265], ["C", 1.0, 0.5, 0.4131], ["C", 0.1667, 0.8333, 0.4131], ["C", 0.0, 0.0, 0.4131], ["C", 0.1667, 0.3333, 0.4131], ["C", 0.3333, 0.6667, 0.4131], ["C", 0.3333, 0.1667, 0.4131], ["C", 0.5, 0.5, 0.4131], ["C", 0.6667, 0.8333, 0.4131], ["C", 0.5, 1.0, 0.4131], ["C", 0.6667, 0.3333, 0.4131], ["C", 0.8333, 0.6667, 0.4131], ["C", 0.8333, 0.1667, 0.4131], ["Si", 1.0, 0.5, 0.3724], ["Si", 0.1667, 0.8333, 0.3724], ["Si", 0.0, 0.0, 0.3724], ["Si", 0.1667, 0.3333, 0.3724], ["Si", 0.3333, 0.6667, 0.3724], ["Si", 0.3333, 0.1667, 0.3724], ["Si", 0.5, 0.5, 0.3724], ["Si", 0.6667, 0.8333, 0.3724], ["Si", 0.5, 1.0, 0.3724], ["Si", 0.6667, 0.3333, 0.3724], ["Si", 0.8333, 0.6667, 0.3724], ["Si", 0.8333, 0.1667, 0.3724], ["C", 0.1667, 0.6667, 0.3589], ["C", 0.3333, 0.0, 0.3589], ["C", 0.1667, 0.1667, 0.3589], ["C", 0.3333, 0.5, 0.3589], ["C", 0.5, 0.8333, 0.3589], ["C", 0.5, 0.3333, 0.3589], ["C", 0.6667, 0.6667, 0.3589], ["C", 0.8333, 0.0, 0.3589], ["C", 0.6667, 0.1667, 0.3589], ["C", 0.8333, 0.5, 0.3589], ["C", 0.0, 0.8333, 0.3589], ["C", 0.0, 0.3333, 0.3589], ["H", 0.1667, 0.6667, 0.3359], ["H", 0.3333, 0.0, 0.3359], ["H", 0.1667, 0.1667, 0.3359], ["H", 0.3333, 0.5, 0.3359], ["H", 0.5, 0.8333, 0.3359], ["H", 0.5, 0.3333, 0.3359], ["H", 0.6667, 0.6667, 0.3359], ["H", 0.8333, 0.0, 0.3359], ["H", 0.6667, 0.1667, 0.3359], ["H", 0.8333, 0.5, 0.3359], ["H", 0.0, 0.8333, 0.3359], ["H", 0.0, 0.3333, 0.3359], ["Si", 0.9981, 0.5, 0.9994], ["Si", 0.1646, 0.831, 0.0016], ["Si", 1.0, 0.005, 0.9984], ["Si", 0.1676, 0.3391, 0.9987], ["Si", 0.3322, 0.6684, 0.9987], ["Si", 0.3301, 0.1629, 0.0025], ["Si", 0.4988, 0.4995, 1.0], ["Si", 0.6616, 0.8301, 0.9998], ["Si", 0.4963, 0.9992, 0.9998], ["Si", 0.6626, 0.3368, 0.9997], ["Si", 0.8364, 0.6677, 0.9996], ["Si", 0.8314, 0.1703, 0.997], ["C", 0.1647, 0.6656, 0.0138], ["C", 0.3318, 0.9982, 0.015], ["C", 0.1658, 0.1697, 0.0129], ["C", 0.3343, 0.5026, 0.0129], ["C", 0.4983, 0.8349, 0.0132], ["C", 0.4963, 0.3321, 0.0139], ["C", 0.6674, 0.6656, 0.0129], ["C", 0.8311, 0.0024, 0.0116], ["C", 0.665, 0.1687, 0.0113], ["C", 0.8312, 0.5, 0.0133], ["C", 0.9994, 0.8366, 0.0128], ["C", 0.9978, 0.3322, 0.0124], ["Si", 0.1664, 0.6662, 0.054], ["Si", 0.3332, 0.9992, 0.0548], ["Si", 0.1661, 0.1674, 0.0538], ["Si", 0.3335, 0.5005, 0.0536], ["Si", 0.4993, 0.8335, 0.0537], ["Si", 0.4994, 0.3333, 0.0543], ["Si", 0.6668, 0.6662, 0.0537], ["Si", 0.8331, 0.001, 0.0531], ["Si", 0.6668, 0.167, 0.0533], ["Si", 0.8329, 0.4999, 0.0538], ["Si", 0.9995, 0.834, 0.0538], ["Si", 0.9994, 0.3325, 0.0533], ["C", 0.1667, 0.5, 0.0675], ["C", 0.3333, 0.8333, 0.0675], ["C", 0.1667, 1.0, 0.0675], ["C", 0.3333, 0.3333, 0.0675], ["C", 0.5, 0.6667, 0.0675], ["C", 0.5, 0.1667, 0.0675], ["C", 0.6667, 0.5, 0.0675], ["C", 0.8333, 0.8333, 0.0675], ["C", 0.6667, 1.0, 0.0675], ["C", 0.8333, 0.3333, 0.0675], ["C", 0.0, 0.6667, 0.0675], ["C", 0.0, 0.1667, 0.0675], ["Si", 0.1667, 0.5, 0.1082], ["Si", 0.3333, 0.8333, 0.1082], ["Si", 0.1667, 1.0, 0.1082], ["Si", 0.3333, 0.3333, 0.1082], ["Si", 0.5, 0.6667, 0.1082], ["Si", 0.5, 0.1667, 0.1082], ["Si", 0.6667, 0.5, 0.1082], ["Si", 0.8333, 0.8333, 0.1082], ["Si", 0.6667, 1.0, 0.1082], ["Si", 0.8333, 0.3333, 0.1082], ["Si", 0.0, 0.6667, 0.1082], ["Si", 0.0, 0.1667, 0.1082], ["C", 0.1667, 0.6667, 0.1217], ["C", 0.3333, 0.0, 0.1217], ["C", 0.1667, 0.1667, 0.1217], ["C", 0.3333, 0.5, 0.1217], ["C", 0.5, 0.8333, 0.1217], ["C", 0.5, 0.3333, 0.1217], ["C", 0.6667, 0.6667, 0.1217], ["C", 0.8333, 0.0, 0.1217], ["C", 0.6667, 0.1667, 0.1217], ["C", 0.8333, 0.5, 0.1217], ["C", 0.0, 0.8333, 0.1217], ["C", 0.0, 0.3333, 0.1217], ["Si", 0.1667, 0.6667, 0.1623], ["Si", 0.3333, 0.0, 0.1623], ["Si", 0.1667, 0.1667, 0.1623], ["Si", 0.3333, 0.5, 0.1623], ["Si", 0.5, 0.8333, 0.1623], ["Si", 0.5, 0.3333, 0.1623], ["Si", 0.6667, 0.6667, 0.1623], ["Si", 0.8333, 0.0, 0.1623], ["Si", 0.6667, 0.1667, 0.1623], ["Si", 0.8333, 0.5, 0.1623], ["Si", 0.0, 0.8333, 0.1623], ["Si", 0.0, 0.3333, 0.1623], ["C", 1.0, 0.5, 0.1757], ["C", 0.1667, 0.8333, 0.1757], ["C", 0.0, 0.0, 0.1757], ["C", 0.1667, 0.3333, 0.1757], ["C", 0.3333, 0.6667, 0.1757], ["C", 0.3333, 0.1667, 0.1757], ["C", 0.5, 0.5, 0.1757], ["C", 0.6667, 0.8333, 0.1757], ["C", 0.5, 1.0, 0.1757], ["C", 0.6667, 0.3333, 0.1757], ["C", 0.8333, 0.6667, 0.1757], ["C", 0.8333, 0.1667, 0.1757], ["Si", 1.0, 0.5, 0.2164], ["Si", 0.1667, 0.8333, 0.2164], ["Si", 0.0, 0.0, 0.2164], ["Si", 0.1667, 0.3333, 0.2164], ["Si", 0.3333, 0.6667, 0.2164], ["Si", 0.3333, 0.1667, 0.2164], ["Si", 0.5, 0.5, 0.2164], ["Si", 0.6667, 0.8333, 0.2164], ["Si", 0.5, 1.0, 0.2164], ["Si", 0.6667, 0.3333, 0.2164], ["Si", 0.8333, 0.6667, 0.2164], ["Si", 0.8333, 0.1667, 0.2164], ["C", 0.1667, 0.6667, 0.2299], ["C", 0.3333, 0.0, 0.2299], ["C", 0.1667, 0.1667, 0.2299], ["C", 0.3333, 0.5, 0.2299], ["C", 0.5, 0.8333, 0.2299], ["C", 0.5, 0.3333, 0.2299], ["C", 0.6667, 0.6667, 0.2299], ["C", 0.8333, 0.0, 0.2299], ["C", 0.6667, 0.1667, 0.2299], ["C", 0.8333, 0.5, 0.2299], ["C", 0.0, 0.8333, 0.2299], ["C", 0.0, 0.3333, 0.2299], ["H", 0.1667, 0.6667, 0.2529], ["H", 0.3333, 0.0, 0.2529], ["H", 0.1667, 0.1667, 0.2529], ["H", 0.3333, 0.5, 0.2529], ["H", 0.5, 0.8333, 0.2529], ["H", 0.5, 0.3333, 0.2529], ["H", 0.6667, 0.6667, 0.2529], ["H", 0.8333, 0.0, 0.2529], ["H", 0.6667, 0.1667, 0.2529], ["H", 0.8333, 0.5, 0.2529], ["H", 0.0, 0.8333, 0.2529], ["H", 0.0, 0.3333, 0.2529], ["O", 0.1451, 0.4468, 0.6847], ["O", 0.7072, 0.9449, 0.714], ["Nd", 0.1499, 0.9423, 0.6677], ["Nd", 0.8814, 0.3391, 0.6624], ["O", 0.2976, 0.0456, 0.8587], ["Nd", 0.4912, 0.5001, 0.8794], ["O", 0.3222, 0.1349, 0.9666], ["Si", 0.1238, 0.289, 0.6935], ["O", 0.104, 0.7944, 0.7959], ["O", 0.6969, 0.547, 0.9219], ["O", 0.6656, 0.644, 0.8248], ["Si", 0.6633, 0.6591, 0.637], ["O", 0.2404, 0.2593, 0.8454], ["O", 0.6343, 0.2794, 0.6286], ["O", 0.0556, 0.1088, 0.8898], ["O", 0.2232, 0.7065, 0.8823], ["O", 0.8105, 0.6634, 0.6246], ["O", 0.5237, 0.5171, 0.6235], ["O", 0.0705, 0.7228, 0.6864], ["Nd", 0.0924, 0.8469, 0.8796], ["O", 0.9138, 0.8902, 0.846], ["O", 0.744, 0.0672, 0.9089], ["O", 0.4549, 0.3212, 0.9194], ["O", 0.5039, 0.908, 0.8711], ["O", 0.8214, 0.1714, 0.9604], ["Nd", 0.1373, 0.6235, 0.7261], ["O", 0.8547, 0.6725, 0.9642], ["Nd", 0.0708, 0.381, 0.7943], ["Nd", 0.5191, 0.1239, 0.8895], ["Si", 0.1718, 0.6971, 0.8094], ["O", 0.261, 0.8607, 0.747], ["O", 0.2974, 0.9958, 0.9188], ["O", 0.6739, 0.8106, 0.6235], ["Nd", 0.8065, 0.9166, 0.9327], ["O", 0.9944, 0.4994, 0.9652], ["O", 0.6855, 0.7454, 0.8775], ["O", 0.1717, 0.8293, 0.6262], ["Nd", 0.7597, 0.3308, 0.744], ["Nd", 0.8245, 0.6552, 0.7058], ["O", 0.0484, 0.555, 0.8258], ["O", 0.3493, 0.7511, 0.6997], ["O", 0.0342, 0.0377, 0.6259], ["Si", 0.3519, 0.1963, 0.8417], ["O", 0.3128, 0.8013, 0.8291], ["Nd", 0.4552, 0.6513, 0.8019], ["Nd", 0.1587, 0.5508, 0.9313], ["O", 0.7217, 0.2924, 0.9142], ["O", 0.5026, 0.4846, 0.9644], ["Nd", 0.7783, 0.0176, 0.8603], ["Si", 0.1297, 0.2589, 0.8708], ["Nd", 0.8155, 0.6207, 0.7889], ["Si", 0.8172, 0.224, 0.9266], ["Si", 0.7826, 0.7282, 0.8518], ["O", 0.9484, 0.9166, 0.6937], ["Si", 0.1306, 0.8675, 0.7625], ["Nd", 0.9342, 0.0339, 0.7349], ["Nd", 0.4991, 0.9463, 0.726], ["O", 0.6752, 0.6841, 0.6706], ["Si", 0.577, 0.4175, 0.9432], ["O", 0.243, 0.3867, 0.8933], ["Nd", 0.6052, 0.1596, 0.8072], ["O", 0.0061, 0.0214, 0.9631], ["O", 0.858, 0.6301, 0.859], ["O", 0.6741, 0.9611, 0.8154], ["O", 0.2288, 0.6307, 0.7845], ["O", 0.3933, 0.1878, 0.8084], ["O", 0.5013, 0.9958, 0.6244], ["O", 0.3278, 0.6693, 0.9643], ["O", 0.3115, 0.1802, 0.6231], ["O", 0.0119, 0.5012, 0.626], ["O", 0.9477, 0.1866, 0.6904], ["Nd", 0.2002, 0.2059, 0.9323], ["O", 0.5209, 0.1608, 0.754], ["O", 0.9762, 0.326, 0.9129], ["O", 0.5413, 0.8511, 0.7689], ["O", 0.1704, 0.3337, 0.6215], ["O", 0.4705, 0.0007, 0.9641], ["O", 0.5028, 0.3112, 0.8583], ["O", 0.981, 0.74, 0.7475], ["O", 0.8006, 0.8701, 0.7739], ["O", 0.6959, 0.5168, 0.7477], ["O", 0.1757, 0.2574, 0.7239], ["O", 0.9726, 0.601, 0.9129], ["Si", 0.3194, 0.9876, 0.9527], ["O", 0.1804, 0.8453, 0.966], ["Nd", 0.354, 0.2492, 0.7619], ["Si", 0.5412, 0.1208, 0.6491], ["O", 0.6468, 0.3471, 0.9644], ["O", 0.3093, 0.4177, 0.786], ["O", 0.66, 0.1232, 0.6716], ["O", 0.7901, 0.1167, 0.7695], ["O", 0.363, 0.6674, 0.6219], ["Si", 0.3615, 0.7607, 0.8608], ["Nd", 0.2298, 0.6673, 0.6566], ["Nd", 0.7728, 0.9629, 0.6684], ["O", 0.1884, 0.217, 0.6691], ["O", 0.9323, 0.8111, 0.9158], ["O", 0.1731, 0.3482, 0.9635], ["O", 0.0078, 0.2761, 0.8527], ["O", 0.3968, 0.6327, 0.8512], ["O", 0.4013, 0.0792, 0.6686], ["Nd", 0.8989, 0.4274, 0.8704], ["O", 0.8399, 0.1585, 0.6257], ["O", 0.1415, 0.0239, 0.7613], ["O", 0.7712, 0.3834, 0.7936], ["Si", 0.7077, 0.9484, 0.7815], ["Si", 0.8729, 0.6512, 0.9299], ["Si", 0.1783, 0.2, 0.6347], ["O", 0.8448, 0.4524, 0.7006], ["O", 0.0041, 0.4102, 0.7516], ["O", 0.6499, 0.816, 0.9655], ["O", 0.7098, 0.2056, 0.8529]]}, "definitions": "The barrier for holes is the channel's valence edge less the insulator's, and that for electrons is the insulator's conduction edge less the channel's. By our own rule, the glass's valence edge passes over one filled level for every 20 anions, which in oxides usually puts it 0.2 to 0.7 eV under the highest, and with nitrogen can put it further. Its conduction edge passes over up to as many empty levels that are spread over fewer than ten atoms.", "run_times": ["r²SCAN and HSE06 on the channel's crystal in our DFT code (8 atoms): 8 s on 16 vCPUs (Intel Xeon).", "melt, quench and vibrations of the glass with PET-MAD, 6 runs (100 atoms): 1,886 to 2,344 s each on 4 vCPUs (AMD EPYC).", "r²SCAN relaxation of the glass in our DFT code, 6 runs (100 atoms): 106 to 655 s each on 16 vCPUs (AMD EPYC, Intel Xeon).", "levels of the glass in our DFT code, once with HSE06 and twice with dielectric-dependent PBE0, 6 runs (100 atoms): 160 to 350 s each on 16 vCPUs (AMD EPYC, Intel Xeon).", "melt and quench of the insulator on the channel with PET-MAD, 10 runs (280 atoms): 775 to 2,357 s each on 16 vCPUs (AMD EPYC, Intel Xeon).", "r²SCAN relaxation of the stack in our DFT code, 10 runs (376 atoms): 218 to 390 s each on 16 vCPUs (AMD EPYC, Intel Xeon)."]}